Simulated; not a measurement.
{"formula": "InGeWO6", "space_group": "P4_2nm", "property": "a calculation that gave no result", "of": {"calculation": "magnetocrystalline anisotropy", "settings": {"functional": "r2SCAN", "self-consistent": true}}, "method": {"name": "magnetocrystalline anisotropy, for the crystal as relaxed in r²SCAN+U (U = 3 eV on W)", "program": "dft"}, "notes": ["The remaining notes are on the crystal's structure and ground state.", "The gap in r²SCAN+U may be too narrow, but a U on Mo or W can also open a gap in a crystal that is really a metal.", "The magnetic orders were compared without spin–orbit coupling, which is strong on W, and can change which is lowest.", "r²SCAN+U can choose the wrong magnetic order, or give one to a crystal that really has none.", "A U can give moments to a compound with one d electron that really has none, as it does the metal SrVO₃, and VO₂, whose ions really pair."], "structure": {"cell": {"a": 4.609, "c": 9.372}, "sites": [["In", "2a", 0, 0, 0], ["Ge", "2a", 0, 0, 0.3343], ["W", "2a", 0, 0, 0.6657], ["O", "4c", 0.1799, 0.1799, 0.4962], ["O", "4c", 0.2047, 0.2047, 0.1841], ["O", "4c", 0.2117, 0.2117, 0.825]], "relaxed_in": "r²SCAN+U (U = 3 eV on W)", "starting_structure": "a calculated one from the Alexandria database"}, "ground_state": {"method": "r²SCAN+U", "program": "dft", "energy_above_hull_meV_per_atom": 35, "magnetic_order": "antiferromagnetic"}, "notes_on_the_results": {"notes": ["The anisotropy is not settled, since letting the spins cant changes it by more than their canting explains, as where the runs fill the orbitals in different ways. The finest k-mesh has 75 points, with a smearing of 0.05 eV."]}, "run_times": {"this_calculation": ["r²SCAN single point with force-theorem magnetic anisotropy, stopped by an error (18 atoms, 75 k-points, spin-polarised): 44 s on 16 vCPUs (AMD EPYC).", "r²SCAN single point (18 atoms, 75 k-points, spin-polarised): 62 s on 4 vCPUs (AMD EPYC).", "pymatgen, Ewald sums of magnetic dipoles: 1 s on 4 vCPUs (Intel Xeon).", "r²SCAN+SOC single point, 4 runs (18 atoms, 75 k-points): 32 s to 2.4 min each on 16 vCPUs (AMD EPYC), summing to 5.5 min.", "Together these used 1.7 vCPU-hours."]}}